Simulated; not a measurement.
{"fragment": "CH3", "formula": "CH3", "face": "ZrSi₂(021)", "about": "Part of a network of reactions for the thermal atomic layer deposition of ZrSi2 on itself. The slab was cut from the crystal at rev-vdW-DF2's lattice (a = 3.698, b = 14.789, c = 3.674 Å), and is 8.9 Å thick, with its lowest 56% of atoms held and Si outermost. In rev-vdW-DF2 it had the lowest surface energy, by only 2.8%, of 36 endings of 9 low-index faces that aren't polar, each in its smallest cell, at chemical potentials midway between those of the film's equilibria with its two neighbouring solids. In rev-vdW-DF2's tests of this slab with Cl, CO and an adatom, a finer k-mesh than the energies' moved an energy of adsorption by up to 0.02 eV (1.3%), a wider cell (where the site was the same) by 0.03 eV (2.3%), and more held layers by 0.10 eV (7.1%), where the percentages are of those energies' mean size. By rev-vdW-DF2's static energies this ending would take up more Si even at the film's Si-poor limit, so a lone fragment here binds to a face that would probably be partly covered.", "method": "Plane-wave PAW DFT. rev-vdW-DF2 made the structures and vibrations, from starts that learned potentials proposed, and r²SCAN+rVV10, optB88-vdW and RPBE are single points on those structures. optB88-vdW is close kin to rev-vdW-DF2, so their agreement shows little, and RPBE has no dispersion, so it binds large fragments too weakly. A star marks what is adsorbed. Each fragment is alone in its cell on a clean face, where a film that grows is crowded and rough. Energies are electronic, with no zero-point energy unless they say so. The slab is Zr18Si36, with its lowest 30 atoms held, in a cell of 0.92 nm² by 25 Å, with a dipole correction. Its k-mesh is 2×2 shifted for structures and 3×3 for energies, which are extrapolated from a Gaussian smearing of 0.2 eV. Each energy had a search for lower electronic states. rev-vdW-DF2's also tested for a magnet, and the other methods have spin only where it found one. Free molecules and solids were relaxed in rev-vdW-DF2 too, in cells and meshes of their own, and each method has one cutoff for them and the slab. Atoms count as bonded within 1.22 times the sum of their covalent radii plus 0.1 Å, and hollows of different stacking aren't told apart. Wavenumbers are with the slab held still, so by the reduced mass the stretch of a bond to one of its atoms is too low, by up to about half where that atom is much the lighter.", "search": "The learned potential PET-MAD relaxed 32 starts, which were made by docking it at random sites. It then tried 16 changes to the lowest. Another learned potential relaxed 96 more starts. DFT relaxed 3 of the proposed structures.", "known_errors": ["Against 9 binding energies of H, O and small molecules on Ru, Rh and Ir, derived from measurements, the mean absolute error was 0.33 eV (29% of the mean size) in rev-vdW-DF2, 0.49 (43%) in r²SCAN+rVV10, 0.33 (29%) in optB88-vdW and 0.29 (25%) in RPBE. In rev-vdW-DF2, all of them were too strong. RPBE's error is mostly that of NH₃ and two alkanes, which it binds too weakly or not at all. In rev-vdW-DF2, 7 differences between them of over 0.2 eV (0.61 on average) were 25% off, and 100% had the right sign. So rev-vdW-DF2 missed our pass mark (0.2 eV and 25%, with differences under 50% off and 85% right in sign). Trends between faces are barely tested. No measured case had a halogen, a precursor or a large ligand, or was on Mo or a compound.", "A random 75 early fragments were searched again, about three times as hard and from another seed. In rev-vdW-DF2 that found a state over 0.1 eV lower (3% of a mean formation energy) in 6 of them, by at most 0.8 eV. The larger ones among them had had about 50 to 65 starts on PET-MAD, where later ones have 112."], "adsorption_energy_eV": {"reaction": "CH3(g) → CH3*", "unpaired_electrons_in_the_gas": 1, "rev-vdW-DF2": -2.82, "r²SCAN+rVV10": -2.79, "optB88-vdW": -2.76, "RPBE": -2.29, "range": "0.53 eV, 20% of their mean size (0.06 eV without RPBE)", "signs": "agree"}, "formation_energy_eV": {"reaction": "CH4(g) → CH3* + 0.5 H2(g)", "rev-vdW-DF2": -0.36, "r²SCAN+rVV10": -0.45, "optB88-vdW": -0.35, "RPBE": 0.08, "range": "0.53 eV, 171% of their mean size (0.10 eV without RPBE)", "signs": "differ, but only by RPBE's"}, "desorption": {"about": "Whole, by detailed balance with an ideal gas, assuming that every collision sticks with no barrier, on 15 sites a nm². It may react sooner. The adsorbate's atoms vibrate harmonically on a rigid slab, with imaginary modes and those under 50 cm⁻¹ raised to that, which understates the entropy of what is loosely bound.", "°C": [200, 300, 400], "rev-vdW-DF2_zero_point_change_on_adsorbing_eV": 0.15, "free_energy_of_adsorption_at_10_Pa_eV": {"rev-vdW-DF2": [-1.56, -1.32, -1.08], "r²SCAN+rVV10": [-1.54, -1.29, -1.05], "optB88-vdW": [-1.5, -1.26, -1.02], "RPBE": [-1.03, -0.79, -0.55]}, "log10_rate_constant_per_s": {"rev-vdW-DF2": [-12.3, -7.3, -3.8], "r²SCAN+rVV10": [-12.0, -7.1, -3.6], "optB88-vdW": [-11.7, -6.8, -3.4], "RPBE": [-6.7, -2.7, 0.1], "range": [5.6, 4.6, 3.9], "range_without_RPBE": [0.6, 0.5, 0.4]}}, "in_rev-vdW-DF2": {"bonded": "C to 1 Si and 1 Zr; H to 1 Zr", "bonds_to_the_slab_Å": {"C1–Si(s)": [1.93], "C1–Zr(s)": [2.79], "H4–Zr(s)": [2.27]}, "own_bonds_Å": {"C1–H2": 1.1, "C1–H3": 1.1, "C1–H4": 1.13}, "bader_charge_e": -0.67, "bader_charges_e": {"C1": -0.71, "H2": 0.05, "H3": 0.05, "H4": -0.05}, "work_function_eV": {"clean": 4.95, "with_it": 4.58}, "d_band_centre_of_the_bonded_atoms_when_clean_eV": 1.31, "largest_move_of_a_slab_atom_Å": 0.16, "wavenumbers_cm-1": "132 167 195 504 708 780 1278 1325 1419 2681 2960 3025", "poses_and_their_eV_above_it_on_the_structures_mesh": [["C to 1 Si and 1 Zr; H to 1 Zr", 0.0], ["C to 1 Si and 2 Zr; H to 1 Zr (×2)", 0.59]], "structure_Å": "C1 0.00 0.00 1.10; H2 0.72 0.59 1.68; H3 -0.29 -0.89 1.67; H4 -0.93 0.64 1.09; Zr(s) -1.42 0.95 -1.11; Si(s) 0.85 -0.57 -0.54"}, "run_times": ["a search for a fragment's poses with the learned potential PET-MAD (58 atoms): 128 s on 16 vCPUs (Intel Xeon).", "relaxations with a learned potential, and not DFT (58 atoms): 5 s on one shared H100.", "rev-vdW-DF2 relaxation of a slab, 4 runs (54 to 58 atoms): 18 to 84 s each on 16 vCPUs (AMD EPYC).", "rev-vdW-DF2 single point on a slab, with a search for lower electronic states, 3 runs (54 to 58 atoms): 11 to 158 s each on 16 vCPUs (AMD EPYC, Intel Xeon).", "r²SCAN+rVV10 single point on a slab, with a search for lower electronic states, 2 runs (54 to 58 atoms): 93 to 105 s each on 16 vCPUs (Intel Xeon).", "optB88-vdW single point on a slab, with a search for lower electronic states, 2 runs (54 to 58 atoms): 50 to 71 s each on 16 vCPUs (Intel Xeon).", "RPBE single point on a slab, with a search for lower electronic states, 2 runs (54 to 58 atoms): 16 to 33 s each on 16 vCPUs (AMD EPYC, Intel Xeon).", "rev-vdW-DF2 force constants of an adsorbate by finite differences in the DFT code (58 atoms): 389 s on 16 vCPUs (AMD EPYC)."]}